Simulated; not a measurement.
{"formula": "ScIn(BO3)2", "space_group": "R-3", "property": "point defect", "of": {"defect": "Sc vacancy"}, "method": {"name": "HSE06 supercell at one k-point, with the atoms held where r²SCAN left them after a search in PBEsol, and corrected for its size", "program": "VASP 6.6.1, with our DFT code for the band gap and the permittivities, and pydefect 0.10.1 for the correction", "known_error": "This sort of defect wasn't checked systematically, but donors' levels deeper than 0.1 eV were 0.3 eV from measured ones on average, and anion vacancies' 0.5 eV; it binds localised holes less deeply than our study in r²SCAN, by up to 2 eV in the widest gaps."}, "notes": ["Charges from +3 to −3 were calculated, in a supercell of 80 atoms whose images lie 9.6 Å apart. There, at one mean-value k-point, away from Γ, VASP relaxed 40 defect structures with PBEsol, and then, with r²SCAN, the best at each charge that the defect held. A relaxation stops, often at its first step in the second functional, once it is predicted to gain under 4 meV more in the first or 8 meV in the second, and that gain is counted. One that runs out of steps may have up to 50 meV left. The size correction (after Kumagai and Oba) uses a static permittivity of 10.4 to 10.9 by axis.", "The remaining notes are on the crystal's structure and ground state.", "The gap in r²SCAN is typically 20 to 30% too narrow, by our tests."], "caution": "Some of these results are doubtful; see the notes after them.", "values": {"stable_charges": null, "transition_levels": null}, "structure": {"cell": {"a": 4.804, "c": 15.387}, "sites": [["Sc", "3a", 0, 0, 0], ["In", "3b", 0, 0, 0.5], ["B", "6c", 0, 0, 0.2503], ["O", "18f", 0.0084, 0.2907, 0.7493]], "relaxed_in": "r²SCAN", "starting_structure": "a calculated one, made by putting other elements into a structure from the Materials Project or the Crystallography Open Database and relaxing it with the learned potential PET-OMat"}, "ground_state": {"method": "r²SCAN", "program": "our DFT code", "energy_above_hull_meV_per_atom": 0, "magnetic_order": "none"}, "notes_on_the_results": {"notes": ["VASP then ran HSE06 on five of the defect's structures and on the perfect cell, with the atoms held. Those are the states that were stable in r²SCAN or might become so, and the hybrid hasn't tested any other charge. The valence-band top is the perfect cell's highest level, moved by r²SCAN's step from its k-point to the true top, and the gap of 6.0 eV is HSE06's by our DFT code.", "Its levels in HSE06 aren't settled, since not every run finished soundly.", "Counting from the valence-band top, the study from r²SCAN's energies, in the same gap, has (+3/+1) unsettled at 0.36 eV; (+1/−2) unsettled at 1.13 eV; (−2/−3) at 2.69 eV. That study's energy at a charge of −2 isn't plain r²SCAN's, whose self-interaction tends to spread a carrier. The trapped hole's energy is taken from its orbital, as calculated in the same structure without that carrier. Not all of that study's levels are settled.", "These further numbers aren't settled. By HSE06's own states, at +3, +1, −2 and −3, (+1/−2) lies 1.42 eV above the valence-band top, and (−2/−3) lies 2.05 eV above the valence-band top."]}, "run_times": {"this_property": ["Our DFT code, r²SCAN single point (10 atoms, 100 k-points): 7 s on 4 vCPUs (Intel Xeon Platinum 8488C).", "Our DFT code, HSE06 single point with band energies (10 atoms, 4×4×4 k-mesh, bands at 1 k-point): 16 s on 16 vCPUs (AMD EPYC).", "Our DFT code, r²SCAN single point with band energies (10 atoms, 196 k-points, bands at 4 k-points): 6 s on 4 vCPUs (Intel Xeon).", "Our DFT code, r²SCAN DFPT Γ-point phonons, permittivity and Born charges with their ground state (10 atoms, 100 k-points, further k-points of its own for the field's response): 15 s on 16 vCPUs (AMD EPYC).", "pydefect, finite-size charge corrections, 53 runs: 1 to 4 s each on 4 vCPUs, summing to 1.9 min.", "Its runs, timed or not, include those on the perfect crystal, and the semilocal search for the defect's structures."]}}